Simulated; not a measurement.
{"film": "amorphous SiOₓ with x = 1.5", "gas": "N₂", "method": "Plane-wave PAW DFT in VASP 6.6.1, at Γ, in fixed periodic cells with one neutral molecule or atom of the gas. The learned potential PET-MAD-S 1.6, with D3, proposed the sites and paths, and chose the optimiser's steps. Any structure here was then relaxed on r²SCAN+rVV10's own forces, with a cutoff of 400 eV and VASP's standard PAW datasets for most non-metals. Those settings also gave the vibrations, and leave multiple bonds such as N₂'s about 1% too long. Energies are single points at those structures, with more accurate datasets and a cutoff of 600 eV, in r²SCAN+rVV10, rev-vdW-DF2, PBE0-D3(BJ) and r²SCAN. The last lacks long-range dispersion, and any of them may prefer another site or path than the first's. Spin is assumed to be absent. Energies have no zero-point or thermal term, unless they say so.", "cells": "The film is modelled by 5 periodic cells, with no surface, which were chosen from 12 for a low energy and a wide gap. Each was built from chosen groups, with no dangling bond, by Wooten, Winer and Weaire's bond switching on our own rough springs, at a chosen 2.2 g/cm³, so its chemistry is assumed, and a deposited film has more defects. The learned potential PET-MAD-S 1.6 then relaxed each, with or without a brief anneal, and kept whichever of 60 or more local disturbances lowered it, and r²SCAN+rVV10 relaxed it to zero stress. This case tried 5 of them, with their atoms relaxed again in VASP.", "check_against_measurements": "This case has no verdict of its own. r²SCAN+rVV10's medians, with zero-point energy, were compared with measurements by marks that were set beforehand. Plain, melt-quenched amorphous SiO₂ passes, against silica glass. For He, Ne, H₂, O₂, Ar and N₂ the barriers to diffusion are off by 0.11 eV (14%) on average, and the permeabilities, at 200 to 1,000 °C, by a factor of 5. With Kr too, the permeabilities' activation energies are off by 0.16 eV (19%). Ar's barriers are too high, and O₂'s and N₂'s too low. SiO₂ of ordinary density that was built by bond switching is too open: its permeabilities are about 30 times too high, and their activation energies just miss their mark of 25%. A looser set of four barriers to diffusion, whose real films may differ from these cells, is off by 44%, and misses its mark of 35%. He's in amorphous ZrSiO₄ is within 1%, and water's is too low by under 10% in SiO₂ and by about a quarter in porous SiCOH, but H₂'s in hydrogenated carbon is six times too high. Against membranes that probably have pores or defects, with no mark, the activation energies of He and H₂ in SiC:H are six to eight times too high, and in the most methylated SiCOH, He's is about 20% too high and CO₂'s a third of the measured one. So a deposited film may pass a gas far more easily than these cells do.", "known_errors": "These are of the barrier to permeation in r²SCAN+rVV10, with percentages of the values' mean size. A case's cells scatter by 0.42 eV (37%) on average, as a standard deviation, so a median of five is itself rough. In cells of 22 films, nearly all of light elements, eight k-points or single points in a second code (our DFT code) each moved it by under 0.01 eV (under 1%) on average. Relaxing at the final settings moved it by 0.02 eV (1%), mostly through one cell that fell by a fifth. In the learned potential, eight copies of the cell with one molecule lowered it by 0.04 eV (3%) on average, and by up to 0.12 eV, in the 20 that converged. A harder search from another seed gave the same value, to 0.03 eV, in 24 of 28 cells, a lower one in two, a higher one in one, and no path in one. ", "film_alone": {"atoms_in_a_cell": {"Si": 44, "O": 66}, "density_g_per_cm3": 2.21, "median_gap_at_Γ_eV": {"r²SCAN+rVV10": 3.02, "rev-vdW-DF2": 2.71, "PBE0-D3(BJ)": 4.58, "r²SCAN": 3.06}}, "definitions": "A cell's path is the lowest that was found on which the gas can go on without end, in any one direction, through the periodic film. A window is a narrow place between two voids, and a top is a maximum of the energy along a path. The barrier to permeation is the highest top's energy minus the free gas's, and is negative where the whole path lies below that. The barrier to diffusion is that top's energy minus the cell's lowest site's, for a gas that has come to equilibrium among the sites. The gas has to stay whole, with no new covalent bond, though it may bind to a metal's ion, and H₂O, NH₃, HF and H₂ to any cation. Nothing here includes pinholes, cracks, grain boundaries, pores wider than a cell or transport after a reaction, any of which can carry far more in a real film. The potential searched the windows, dropping any hop in which the gas reacts, and it alone shows that a path joins up. DFT converged those of its tops that could be the highest, and their rivals, and then relaxed to both sides of the highest. A ring is a loop of the film's bonds at that top. The gas is followed in straight lines from the top to the minima on both sides, and may cross the smallest ring well before or after the top, which counts only if that ring is still whole. A larger ring is also named if one was found around the gas at the top. A top's lowest vibration is taken for the one along the path, and is left out. The gas's vibrations are harmonic, with the film held. One whose force constant is negative or under 0.05 eV/Å² is listed as soft, and is raised to that wherever it's used. The film's strain energy is that of its atoms as they stand, with the gas taken away, minus the relaxed film's. Two of the film's atoms count as bonded up to 0.33 Å beyond their covalent radii's sum, but not a metal to a metal, Si or Ge, nor two cations that only share an edge. A bond is listed as broken or made only if their distance also changes by more than 0.5 Å.", "cells_with_a_value": 5, "doubts": ["Some of these results are doubtful; see the notes after them."], "median_barrier_to_permeation_eV": {"r²SCAN+rVV10": 0.94, "rev-vdW-DF2": 1.03, "PBE0-D3(BJ)": 1.04, "r²SCAN": 1.2}, "methods_with_dispersion_agree_on_that": {"on_the_sign": true, "spread_eV": 0.1, "as_a_percent_of_r²SCAN+rVV10's": 11}, "median_barrier_to_diffusion_eV": {"r²SCAN+rVV10": 1.24, "rev-vdW-DF2": 1.27, "PBE0-D3(BJ)": 1.3, "r²SCAN": 1.25}, "r²SCAN+rVV10's_medians_with_the_gas's_zero-point_energy_eV": {"permeation": 0.99, "diffusion": 1.27}, "rough_permeability": {"about": "By transition-state theory at each cell's highest top alone: (kT/h) × (q_top/q_gas) × exp(−E/kT) × L²/(3V) ÷ RT. E is the barrier to permeation with no zero-point energy, L the path's repeat and V the cell's volume. q_top is the partition function of the gas's vibrations there, less the lowest, and q_gas the free ideal gas's in a unit volume, both from the bottoms of their wells. Every method takes r²SCAN+rVV10's vibrations. For a dilute gas, the flux through a film is this times the difference in pressure, divided by the thickness. It leaves out other paths and tops, tunnelling, the film's own motion and any change in the film on heating. It's therefore uncertain by a power of ten at best, and by many where the barrier is high, the film is cold or the cells differ.", "median_log10_of_mol_per_m_s_Pa": {"25 °C": {"r²SCAN+rVV10": -32.1, "rev-vdW-DF2": -33.5, "PBE0-D3(BJ)": -34.0, "r²SCAN": -36.6}, "200 °C": {"r²SCAN+rVV10": -25.9, "rev-vdW-DF2": -26.8, "PBE0-D3(BJ)": -27.2, "r²SCAN": -28.8}, "400 °C": {"r²SCAN+rVV10": -22.7, "rev-vdW-DF2": -23.4, "PBE0-D3(BJ)": -23.6, "r²SCAN": -24.7}, "900 °C": {"r²SCAN+rVV10": -19.4, "rev-vdW-DF2": -19.8, "PBE0-D3(BJ)": -19.9, "r²SCAN": -20.6}}, "r²SCAN+rVV10's_in_each_cell": {"25 °C": [-39.2, -32.1, -31.9, -43.8, -17.9], "200 °C": [-30.4, -25.9, -25.7, -33.2, -16.7], "400 °C": [-25.9, -22.7, -22.5, -27.8, -16.1], "900 °C": [-21.3, -19.4, -19.2, -22.3, -15.3]}}, "by_cell": {"cell 1": {"search": "The potential tried 73 windows and relaxed 33 hops among 17 sites, in 32,132 force calls. The path repeats after 11.9 Å. DFT was run at 1 of its 2 tops, and at 1 of rival paths.", "highest_top": {"energy_above_the_free_gas_eV": {"r²SCAN+rVV10": 1.35, "rev-vdW-DF2": 1.52, "PBE0-D3(BJ)": 1.37, "r²SCAN": 1.61}, "r²SCAN+rVV10": {"it_is": "the highest of a few structures that were relaxed across the path, as no saddle converged near the proposed one", "zero-point_energy_above_the_free_gas's_eV": 0.06, "gas's_wavenumbers_per_cm": [200, 240, 260, 320, 2460], "gas's_bonds_Å": [1.113], "nearest_contacts_Å": "N···O 2.44, N···O 2.55, N···O 2.61, N···O 2.65, N···Si 2.77, N···O 2.83", "gas's_Bader_charge": -0.05, "from_its_centre_to_the_untouched_film's_nearest_atom_Å": 2.07, "film's_largest_move_Å": "O 0.51", "film's_strain_energy_eV": 0.63, "film's_bonds_changed": "none", "gas's_atoms_from_its_centre_Å": "N -0.42 -0.14 0.34; N 0.42 0.14 -0.34", "film's_atoms_within_4_Å_of_that_centre": "O 1.61 -0.07 1.91; O -0.60 -2.37 -0.62; O -1.27 2.21 -0.44; O -0.17 1.93 1.98; Si -1.04 -1.72 -2.05; Si 0.15 -0.05 -3.09; Si 0.91 1.06 2.81; O -0.11 1.50 -2.76; Si -0.64 2.96 0.85; O 2.72 -1.79 0.16; Si 2.77 -1.13 1.65; Si -1.09 2.54 -2.01; O -0.37 -2.88 1.94; O -2.62 -1.23 -1.97; Si -0.70 -3.53 0.48; O 1.75 -0.31 -3.29; O 0.63 3.84 0.35; O 0.16 0.25 3.96"}}, "barrier_to_diffusion_eV": {"r²SCAN+rVV10": 1.64, "rev-vdW-DF2": 1.79, "PBE0-D3(BJ)": 1.65, "r²SCAN": 1.66}, "the_step_across_that_top_in_r²SCAN+rVV10": {"gas's_move_Å": 6.1, "film's_largest_move_Å": 0.1, "smallest_ring_found_that_the_gas_passes_through": "Si₈O₆", "top_above_the_minima_on_its_two_sides,_at_the_relaxations'_settings_eV": [1.52, 1.59]}}, "cell 2": {"search": "The potential tried 72 windows and relaxed 21 hops among 18 sites, in 22,203 force calls. The path repeats after 12.1 Å. DFT was run at 2 of its 4 tops, and at 1 of rival paths.", "highest_top": {"energy_above_the_free_gas_eV": {"r²SCAN+rVV10": 0.93, "rev-vdW-DF2": 1.01, "PBE0-D3(BJ)": 1.04, "r²SCAN": 1.2}, "r²SCAN+rVV10": {"it_is": "a converged saddle", "zero-point_energy_above_the_free_gas's_eV": 0.06, "gas's_wavenumbers_per_cm": [210, 230, 260, 280, 2490], "gas's_bonds_Å": [1.112], "nearest_contacts_Å": "N···O 2.58, N···O 2.68, N···O 2.72, N···O 2.73, N···O 2.73, N···O 2.77", "gas's_Bader_charge": -0.02, "from_its_centre_to_the_untouched_film's_nearest_atom_Å": 2.18, "film's_largest_move_Å": "O 0.37", "film's_strain_energy_eV": 0.23, "film's_bonds_changed": "none", "gas's_atoms_from_its_centre_Å": "N -0.50 0.05 0.23; N 0.50 -0.05 -0.23", "film's_atoms_within_4_Å_of_that_centre": "O -0.95 -0.37 -2.34; O 0.52 2.45 0.87; O 0.45 -2.17 1.47; O 1.03 0.27 2.48; O -0.64 2.18 -1.54; O -1.22 -2.43 -0.68; Si 1.52 1.70 1.90; Si 0.07 -3.03 0.14; Si -0.66 1.16 -2.78; Si 0.55 -1.25 2.81; Si -0.42 3.15 -0.26; Si -1.44 -1.91 -2.20; O 1.35 -2.93 -0.86; O 2.93 1.44 1.14; O 0.80 1.16 -3.50; O -1.85 3.44 0.42"}}, "barrier_to_diffusion_eV": {"r²SCAN+rVV10": 1.19, "rev-vdW-DF2": 1.2, "PBE0-D3(BJ)": 1.26, "r²SCAN": 1.2}, "the_step_across_that_top_in_r²SCAN+rVV10": {"gas's_move_Å": 6.3, "film's_largest_move_Å": 0.1, "smallest_ring_found_that_the_gas_passes_through": "Si₆O₆", "top_above_the_minima_on_its_two_sides,_at_the_relaxations'_settings_eV": [1.19, 1.04]}}, "cell 3": {"search": "The potential tried 71 windows and relaxed 12 hops among 26 sites, in 17,153 force calls. The path repeats after 12.2 Å. DFT was run at 2 of its 2 tops, and at 0 of rival paths.", "highest_top": {"energy_above_the_free_gas_eV": {"r²SCAN+rVV10": 0.94, "rev-vdW-DF2": 1.03, "PBE0-D3(BJ)": 1.03, "r²SCAN": 1.2}, "r²SCAN+rVV10": {"it_is": "the highest of a few structures that were relaxed across the path, as no saddle converged near the proposed one", "zero-point_energy_above_the_free_gas's_eV": 0.05, "gas's_wavenumbers_per_cm": [140, 160, 280, 300, 2480], "gas's_bonds_Å": [1.112], "nearest_contacts_Å": "N···O 2.54, N···O 2.54, N···O 2.60, N···O 2.68, N···O 2.82, N···Si 2.88", "gas's_Bader_charge": -0.03, "from_its_centre_to_the_untouched_film's_nearest_atom_Å": 2.27, "film's_largest_move_Å": "O 0.40", "film's_strain_energy_eV": 0.4, "film's_bonds_changed": "none", "gas's_atoms_from_its_centre_Å": "N -0.49 -0.21 0.16; N 0.49 0.21 -0.16", "film's_atoms_within_4_Å_of_that_centre": "O -1.26 1.95 1.24; O -0.39 2.28 -1.33; O 1.26 -2.36 0.00; O -0.76 -1.98 -1.72; O 1.13 -1.10 2.29; Si 2.14 -1.72 1.19; Si -0.68 3.01 0.11; O -0.54 0.32 -3.05; Si 0.10 -3.06 -0.87; O 3.17 -0.55 0.68; Si -1.87 1.19 2.55; Si -1.36 -1.07 -2.93; Si -0.26 1.89 -2.89; O -0.68 0.52 3.41; O -2.87 -0.07 2.24; Si 0.60 -0.44 3.66"}}, "barrier_to_diffusion_eV": {"r²SCAN+rVV10": 1.24, "rev-vdW-DF2": 1.27, "PBE0-D3(BJ)": 1.3, "r²SCAN": 1.25}, "the_step_across_that_top_in_r²SCAN+rVV10": {"gas's_move_Å": 6.1, "film's_largest_move_Å": 0.2, "smallest_ring_found_that_the_gas_passes_through": "Si₇O₇", "top_above_the_minima_on_its_two_sides,_at_the_relaxations'_settings_eV": [0.85, 1.06]}}, "cell 4": {"search": "The potential tried 72 windows and relaxed 27 hops among 16 sites, in 28,387 force calls. The path repeats after 16.6 Å. DFT was run at 2 of its 2 tops, and at 1 of rival paths.", "highest_top": {"energy_above_the_free_gas_eV": {"r²SCAN+rVV10": 1.63, "rev-vdW-DF2": 1.69, "PBE0-D3(BJ)": 1.71, "r²SCAN": 1.9}, "r²SCAN+rVV10": {"it_is": "a converged saddle", "zero-point_energy_above_the_free_gas's_eV": 0.06, "gas's_wavenumbers_per_cm": [200, 240, 290, 330, 2460], "gas's_bonds_Å": [1.113], "nearest_contacts_Å": "N···O 2.44, N···O 2.52, N···O 2.53, N···Si 2.72, N···O 2.72, N···O 2.77", "gas's_Bader_charge": -0.04, "from_its_centre_to_the_untouched_film's_nearest_atom_Å": 1.96, "film's_largest_move_Å": "O 0.49", "film's_strain_energy_eV": 0.58, "film's_bonds_changed": "none", "gas's_atoms_from_its_centre_Å": "N 0.09 0.52 0.17; N -0.09 -0.52 -0.17", "film's_atoms_within_4_Å_of_that_centre": "O 1.45 0.21 -1.92; O 1.51 -0.73 1.86; O -1.26 -1.03 2.00; O -2.65 0.39 0.02; O -1.28 0.86 -2.27; Si 0.30 1.33 -2.41; Si -2.36 0.14 1.62; Si 0.20 -1.13 2.75; O -1.69 1.49 2.22; Si -2.72 0.96 -1.50; O 3.26 -0.56 -0.06; Si 3.02 0.23 -1.46; Si 3.09 -0.80 1.54; Si 0.66 3.32 -1.25; O -0.42 3.67 -0.08; O 2.16 3.17 -0.55; O 0.27 0.01 3.90"}}, "barrier_to_diffusion_eV": {"r²SCAN+rVV10": 1.96, "rev-vdW-DF2": 2.01, "PBE0-D3(BJ)": 2.04, "r²SCAN": 2.0}, "the_step_across_that_top_in_r²SCAN+rVV10": {"gas's_move_Å": 6.6, "film's_largest_move_Å": 0.1, "smallest_ring_found_that_the_gas_passes_through": "Si₆O₆", "top_above_the_minima_on_its_two_sides,_at_the_relaxations'_settings_eV": [1.97, 1.85]}}, "cell 5": {"search": "The potential tried 71 windows and relaxed 14 hops among 29 sites, in 11,641 force calls. The path repeats after 12.1 Å. DFT was run at 2 of its 4 tops, and at 0 of rival paths.", "highest_top": {"energy_above_the_free_gas_eV": {"r²SCAN+rVV10": 0.14, "rev-vdW-DF2": 0.24, "PBE0-D3(BJ)": 0.18, "r²SCAN": 0.38}, "r²SCAN+rVV10": {"it_is": "a converged saddle", "zero-point_energy_above_the_free_gas's_eV": 0.04, "gas's_wavenumbers_per_cm": [130, 150, 170, 190, 2500], "gas's_bonds_Å": [1.111], "nearest_contacts_Å": "N···O 2.71, N···O 2.77, N···O 2.79, N···O 2.97, N···O 3.21, N···O 3.23", "gas's_Bader_charge": -0.01, "from_its_centre_to_the_untouched_film's_nearest_atom_Å": 2.48, "film's_largest_move_Å": "O 0.20", "film's_strain_energy_eV": 0.1, "film's_bonds_changed": "none", "gas's_atoms_from_its_centre_Å": "N -0.12 0.50 0.22; N 0.12 -0.50 -0.22", "film's_atoms_within_4_Å_of_that_centre": "O -1.70 0.57 -1.98; O 2.63 0.73 -0.30; O -0.43 -1.57 2.28; O -2.80 -0.95 1.30; O 0.46 0.86 3.11; Si -1.87 -2.18 1.82; Si 2.96 0.13 -1.76; O 1.94 0.81 -2.79; O -3.27 1.31 0.02; Si 0.20 -0.69 3.48; O 2.80 -1.47 -1.69; Si -2.88 1.60 -1.52; O 2.12 2.37 1.75; O -1.56 -3.24 0.62; Si -1.87 -0.62 -3.09; Si 3.27 1.67 0.85"}}, "barrier_to_diffusion_eV": {"r²SCAN+rVV10": 0.41, "rev-vdW-DF2": 0.49, "PBE0-D3(BJ)": 0.45, "r²SCAN": 0.44}, "the_step_across_that_top_in_r²SCAN+rVV10": {"gas's_move_Å": 4.9, "film's_largest_move_Å": 0.2, "smallest_ring_found_that_the_gas_passes_through": "Si₁₀O₉", "top_above_the_minima_on_its_two_sides,_at_the_relaxations'_settings_eV": [0.34, 0.11]}}}, "notes_on_the_results": {"doubts": ["In cell 3, 1 of r²SCAN+rVV10's relaxations to a site didn't converge, so a lower site may have been missed."]}, "run_times": ["r²SCAN+rVV10 relaxation and vibrations of the free gas, in VASP (2 atoms): 443 s on 16 vCPUs (Intel Xeon).", "single points in r²SCAN+rVV10, then rev-vdW-DF2, then r²SCAN, then PBE0-D3(BJ), in VASP, 16 runs (2 to 112 atoms): 156 to 2,595 s each on 16 vCPUs (AMD EPYC, Intel Xeon).", "r²SCAN+rVV10 relaxation of the film alone, in VASP, 9 runs (110 atoms): 192 to 524 s each on 16 vCPUs (AMD EPYC, Intel Xeon).", "the search for sites and paths with the learned potential PET-MAD-S 1.6, 5 runs (112 atoms): 1,471 to 8,803 s each on 16 vCPUs (AMD EPYC, Intel Xeon).", "r²SCAN+rVV10 relaxation of the gas at a site, in VASP, 19 runs (112 atoms): 238 to 2,550 s each on 16 vCPUs (AMD EPYC, Intel Xeon).", "r²SCAN+rVV10 search for the saddle at a top, in VASP, 12 runs (112 atoms): 409 to 1,111 s each on 16 vCPUs (AMD EPYC, Intel Xeon).", "r²SCAN+rVV10 relaxations from both sides of the highest top, in VASP, 5 runs (112 atoms): 1,418 to 2,964 s each on 16 vCPUs (AMD EPYC, Intel Xeon).", "single points in r²SCAN+rVV10, in VASP, 10 runs (110 atoms): 242 to 540 s each on 16 vCPUs (AMD EPYC, Intel Xeon).", "r²SCAN+rVV10 vibrations of the gas in the held film, in VASP, 10 runs (112 atoms): 716 to 967 s each on 16 vCPUs (AMD EPYC)."]}